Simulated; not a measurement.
{"material": "amorphous P₀.₉Tb₀.₁O₂.₄ on GaN", "family": "amorphous insulators on GaN and silicon carbide", "design": {"channel": "GaN", "host": "P", "guest": "Tb", "share": 0.1, "nitrogen": 0}, "what": "one cell of amorphous P₀.₉Tb₀.₁O₂.₄", "formula": "Tb3O77P29", "method": "Quenched from the melt with the learned potential PET-MAD, which also gave the vibrations, and relaxed with its cell in r²SCAN (our DFT code). The gap with vibrations is from one snapshot, so its difference from the gap at rest is noisy. A gap is at Γ. It passes over one filled level for every 20 anions, and up to as many empty ones that are spread over fewer than ten atoms. The optical permittivity is from r²SCAN in VASP.", "check_against_measurements": {"summary": "Barriers for holes were compared with 18 photoemission values from three groups, mostly of simple oxides on GaN. A change of insulator within one group's values was 0.63 eV off, against 1.03 eV for predicting no change, but among the metal oxides alone it was hardly better than predicting no change. Barriers for electrons failed the same check (1.6 eV off, no better than no change), and oxynitrides, the interface's own dipole and the other properties are unchecked.", "properties": {"barrier for holes": {"bar": "missed, with an error in a change of 0.63 eV, where 0.5 was allowed and predicting no change gives 1.03", "least_change_taken_as_resolved": "0.65 eV"}}, "failed": {"barrier for electrons": "an error in a change of 1.63 eV, against a bar of 0.50 and 1.60 for predicting no change"}}, "known_limit": "Against 12 measured cases on GaN and SiC, ten of this method's conduction edges were within about 0.8 eV, as often high as low. MgO's was about 3 eV too low, and that of an oxide of Al and Ti 1.5 eV too high. So a change in the barrier for electrons between insulators was no better than predicting none. Where our DFT code holds a lanthanide's 4f shell in the core, it uses pslibrary's PAW files with an added f projector. That projector was set by agreement with VASP, so a repeat in VASP isn't wholly independent.", "caveats": ["The learned potential treated Tb as Y. DFT has Tb with its 4f shell in the core, so the edges leave out any 4f levels.", "By our own rule, a cell is partly crystallised if its cations' strongest Bragg peak is over half a perfect crystal's. Glassy ones have 0.15 to 0.4 of it, and some lie between.", "The hybrid's gaps of these glasses can miss those of real films by about 2 eV either way. Silica's is 9.9 eV against a measured 8.9 (Afanas'ev and Stesmans, 2000), and MgO's barriers on GaN are 2.3 eV for holes and 0.1 for electrons, against a measured 1.2 and 2.8 (Supardan and colleagues, 2019)."], "quench_ps": 13.8, "partly_crystallised": false, "density_g_cm3": 2.227, "optical_permittivity_zz": 2.048, "gap_ev": {"r2scan": 5.457, "hse06": 6.571, "dielectric_dependent_pbe0": 9.872, "dielectric_dependent_pbe0_with_vibrations": 9.722}, "cations": {"P": {"anions_around": 4.0, "median_bond_angstrom": 1.567}, "Tb": {"anions_around": 6.333, "median_bond_angstrom": 2.281}}, "largest_force_left_ev_angstrom": 0.04, "structure_from_learned_potential": {"lattice_angstrom": [[12.541, 0.0, 0.0], [0.0, 12.541, 0.0], [0.0, 0.0, 12.541]], "sites_fractional": [["Tb", 0.6806, 0.9042, 0.9484], ["P", 0.9449, 0.6978, 0.4623], ["P", 0.9137, 0.9319, 0.4699], ["O", 0.0479, 0.8479, 0.7403], ["P", 0.2154, 0.5542, 0.9481], ["O", 0.7366, 0.736, 0.9511], ["P", 0.4024, 0.2548, 0.0237], ["O", 0.7922, 0.3672, 0.6886], ["O", 0.2437, 0.6389, 0.4249], ["O", 0.4749, 0.0488, 0.191], ["O", 0.1642, 0.6771, 0.2399], ["P", 0.6384, 0.7603, 0.7074], ["O", 0.2432, 0.4301, 0.9112], ["O", 0.5462, 0.9699, 0.0264], ["O", 0.7583, 0.0342, 0.8587], ["O", 0.2815, 0.2128, 0.0197], ["O", 0.7777, 0.1538, 0.1149], ["O", 0.8916, 0.6182, 0.3976], ["P", 0.2603, 0.5963, 0.5418], ["P", 0.1866, 0.2197, 0.1016], ["P", 0.4081, 0.0296, 0.2955], ["P", 0.8034, 0.3, 0.7815], ["O", 0.9964, 0.0013, 0.4263], ["O", 0.8299, 0.36, 0.8899], ["O", 0.3077, 0.0012, 0.5441], ["O", 0.9449, 0.3848, 0.3584], ["O", 0.6012, 0.1734, 0.5201], ["P", 0.8326, 0.0518, 0.1263], ["P", 0.9111, 0.1345, 0.689], ["O", 0.2941, 0.4759, 0.5241], ["O", 0.1524, 0.1015, 0.1111], ["O", 0.308, 0.607, 0.9916], ["O", 0.1608, 0.1316, 0.4791], ["O", 0.8828, 0.7046, 0.8148], ["O", 0.7938, 0.0985, 0.6738], ["O", 0.958, 0.0607, 0.1087], ["O", 0.1195, 0.9828, 0.6118], ["O", 0.9593, 0.4981, 0.8076], ["P", 0.0292, 0.4432, 0.3024], ["O", 0.4315, 0.3236, 0.1115], ["P", 0.703, 0.0956, 0.7721], ["P", 0.316, 0.2213, 0.6857], ["O", 0.1309, 0.5168, 0.0423], ["O", 0.1057, 0.2986, 0.0762], ["O", 0.5253, 0.7062, 0.6691], ["O", 0.1195, 0.3556, 0.2918], ["P", 0.3344, 0.3854, 0.8383], ["P", 0.2478, 0.3596, 0.5019], ["O", 0.2641, 0.2991, 0.771], ["O", 0.3915, 0.4588, 0.7699], ["O", 0.2206, 0.1417, 0.6671], ["O", 0.2847, 0.4582, 0.2289], ["P", 0.2117, 0.0633, 0.5616], ["O", 0.8251, 0.0129, 0.256], ["O", 0.9267, 0.9212, 0.5969], ["O", 0.0672, 0.7212, 0.4189], ["O", 0.9575, 0.6907, 0.5811], ["O", 0.6924, 0.6565, 0.7695], ["O", 0.6119, 0.836, 0.7958], ["O", 0.7113, 0.2217, 0.8094], ["O", 0.3416, 0.9912, 0.0456], ["O", 0.4698, 0.1096, 0.3756], ["P", 0.8868, 0.4724, 0.8966], ["O", 0.9776, 0.0398, 0.743], ["O", 0.9749, 0.6503, 0.0671], ["P", 0.0237, 0.9421, 0.6749], ["P", 0.5735, 0.0918, 0.4443], ["P", 0.0153, 0.5428, 0.0754], ["O", 0.3591, 0.6571, 0.5839], ["O", 0.0421, 0.1453, 0.2666], ["O", 0.7959, 0.9527, 0.0701], ["O", 0.4203, 0.1804, 0.7094], ["O", 0.4088, 0.3109, 0.9093], ["O", 0.8373, 0.1709, 0.3861], ["P", 0.1401, 0.6496, 0.3484], ["Tb", 0.0337, 0.6581, 0.7385], ["P", 0.246, 0.3581, 0.2701], ["O", 0.2945, 0.0458, 0.2922], ["O", 0.253, 0.2486, 0.211], ["O", 0.7996, 0.9818, 0.4501], ["O", 0.5604, 0.9735, 0.4884], ["O", 0.0887, 0.5327, 0.3662], ["O", 0.621, 0.8177, 0.3663], ["O", 0.2908, 0.3289, 0.3875], ["O", 0.3186, 0.2907, 0.5755], ["O", 0.7006, 0.7922, 0.614], ["O", 0.0013, 0.4869, 0.19], ["P", 0.5326, 0.8699, 0.4182], ["P", 0.785, 0.0698, 0.3567], ["P", 0.449, 0.0293, 0.0632], ["O", 0.1312, 0.3503, 0.5118], ["O", 0.9415, 0.4597, 0.0078], ["O", 0.9079, 0.221, 0.7787], ["O", 0.1685, 0.6086, 0.614], ["O", 0.081, 0.9451, 0.2213], ["O", 0.1483, 0.6024, 0.8602], ["O", 0.5316, 0.6046, 0.4862], ["P", 0.4832, 0.6845, 0.5532], ["P", 0.0586, 0.0536, 0.189], ["O", 0.79, 0.5504, 0.9067], ["O", 0.6607, 0.0753, 0.3492], ["P", 0.778, 0.6711, 0.8611], ["O", 0.4687, 0.1495, 0.0125], ["Tb", 0.0124, 0.2094, 0.4192], ["O", 0.4428, 0.9145, 0.34], ["O", 0.961, 0.1698, 0.5894], ["O", 0.8986, 0.8161, 0.433], ["O", 0.5995, 0.0669, 0.7314], ["O", 0.4663, 0.801, 0.5024]]}, "structure_after_r2scan": {"lattice_angstrom": [[12.926, -0.313, -0.376], [-0.313, 12.251, 0.366], [-0.376, 0.366, 12.307]], "sites_fractional": [["Tb", 0.6701, 0.8812, 0.9575], ["P", 0.9509, 0.7056, 0.4512], ["P", 0.9077, 0.9375, 0.4757], ["O", 0.0553, 0.8413, 0.7514], ["P", 0.2273, 0.5575, 0.953], ["O", 0.7621, 0.7303, 0.9481], ["P", 0.3951, 0.2352, 0.0348], ["O", 0.8116, 0.3588, 0.6883], ["O", 0.2418, 0.671, 0.4372], ["O", 0.4696, 0.0156, 0.1716], ["O", 0.1693, 0.7073, 0.2407], ["P", 0.6357, 0.7506, 0.7132], ["O", 0.2413, 0.431, 0.917], ["O", 0.5312, 0.9564, 0.0016], ["O", 0.7521, 0.0048, 0.8537], ["O", 0.274, 0.1987, 0.0304], ["O", 0.7676, 0.1555, 0.0945], ["O", 0.8997, 0.6266, 0.3806], ["P", 0.2566, 0.605, 0.5506], ["P", 0.1799, 0.2172, 0.1024], ["P", 0.4051, 0.0177, 0.2751], ["P", 0.8188, 0.2878, 0.7861], ["O", 0.9841, 0.0204, 0.4372], ["O", 0.8421, 0.3467, 0.8971], ["O", 0.2971, 0.9995, 0.5527], ["O", 0.961, 0.3947, 0.3486], ["O", 0.5879, 0.1902, 0.4962], ["P", 0.819, 0.0542, 0.125], ["P", 0.9224, 0.131, 0.6989], ["O", 0.286, 0.4883, 0.5179], ["O", 0.1332, 0.0987, 0.1191], ["O", 0.3233, 0.6049, 0.9992], ["O", 0.1621, 0.1396, 0.4797], ["O", 0.8884, 0.7006, 0.8011], ["O", 0.8082, 0.0901, 0.6759], ["O", 0.9408, 0.0649, 0.1101], ["O", 0.1131, 0.9856, 0.6144], ["O", 0.9669, 0.493, 0.8126], ["P", 0.0425, 0.4633, 0.2973], ["O", 0.4367, 0.277, 0.1365], ["P", 0.7117, 0.0802, 0.7622], ["P", 0.3154, 0.225, 0.6991], ["O", 0.1434, 0.523, 0.0484], ["O", 0.1098, 0.2994, 0.0579], ["O", 0.5346, 0.6771, 0.67], ["O", 0.1284, 0.3832, 0.2747], ["P", 0.3285, 0.3898, 0.8492], ["P", 0.245, 0.3659, 0.5027], ["O", 0.2619, 0.2973, 0.7816], ["O", 0.3835, 0.4681, 0.778], ["O", 0.2246, 0.1386, 0.6752], ["O", 0.3077, 0.4563, 0.2141], ["P", 0.2092, 0.0651, 0.5667], ["O", 0.8163, 0.027, 0.2606], ["O", 0.9267, 0.9138, 0.6044], ["O", 0.0674, 0.7426, 0.4106], ["O", 0.9667, 0.6887, 0.5724], ["O", 0.6994, 0.6485, 0.7711], ["O", 0.6006, 0.8122, 0.8045], ["O", 0.7287, 0.2034, 0.8105], ["O", 0.3322, 0.9586, 0.022], ["O", 0.472, 0.1072, 0.3434], ["P", 0.8969, 0.4644, 0.9014], ["O", 0.9866, 0.0316, 0.7531], ["O", 0.9968, 0.6588, 0.0173], ["P", 0.0263, 0.9382, 0.6832], ["P", 0.5684, 0.1002, 0.4273], ["P", 0.0308, 0.5539, 0.0622], ["O", 0.3574, 0.6585, 0.6016], ["O", 0.0305, 0.1593, 0.2644], ["O", 0.7792, 0.9463, 0.0842], ["O", 0.4176, 0.1905, 0.7326], ["O", 0.4013, 0.3203, 0.9319], ["O", 0.8334, 0.1809, 0.3933], ["P", 0.1436, 0.6764, 0.3506], ["Tb", 0.0383, 0.655, 0.7403], ["P", 0.2494, 0.3662, 0.2646], ["O", 0.2964, 0.0385, 0.262], ["O", 0.239, 0.2498, 0.2176], ["O", 0.7949, 0.9813, 0.4554], ["O", 0.5547, 0.9808, 0.4836], ["O", 0.0997, 0.5504, 0.3707], ["O", 0.6094, 0.8249, 0.3693], ["O", 0.2859, 0.3377, 0.3906], ["O", 0.3162, 0.3013, 0.586], ["O", 0.6894, 0.8049, 0.6224], ["O", 0.0125, 0.5276, 0.1883], ["P", 0.5263, 0.871, 0.4218], ["P", 0.7792, 0.0783, 0.3608], ["P", 0.4367, 0.0043, 0.041], ["O", 0.1319, 0.3518, 0.5088], ["O", 0.9549, 0.4549, 0.0164], ["O", 0.9199, 0.2104, 0.7932], ["O", 0.1686, 0.6043, 0.6204], ["O", 0.0524, 0.95, 0.2452], ["O", 0.1637, 0.6109, 0.8605], ["O", 0.4956, 0.597, 0.4799], ["P", 0.4741, 0.675, 0.5576], ["P", 0.0387, 0.0598, 0.1977], ["O", 0.8046, 0.5401, 0.9067], ["O", 0.6593, 0.0826, 0.345], ["P", 0.7928, 0.6662, 0.8577], ["O", 0.4468, 0.1333, 0.9956], ["Tb", 0.0096, 0.2163, 0.4233], ["O", 0.4296, 0.9058, 0.3431], ["O", 0.9716, 0.1777, 0.6014], ["O", 0.8995, 0.8245, 0.4278], ["O", 0.6129, 0.0642, 0.7037], ["O", 0.4696, 0.8003, 0.5143]]}, "run_times": ["r²SCAN and HSE06 on the channel's crystal in our DFT code (4 atoms): 11 s on 16 vCPUs (Intel Xeon).", "melt, quench and vibrations of the glass with PET-MAD, 6 runs (109 atoms): 828 to 916 s each on 4 vCPUs (Intel Xeon).", "r²SCAN relaxation of the glass in our DFT code, 6 runs (109 atoms): 423 to 2,492 s each on 16 vCPUs (Intel Xeon).", "levels of the glass in our DFT code, once with HSE06 and twice with dielectric-dependent PBE0, 6 runs (109 atoms): 399 to 533 s each on 16 vCPUs (Intel Xeon).", "melt and quench of the insulator on the channel with PET-MAD, 10 runs (286 atoms): 1,171 to 1,795 s each on 16 vCPUs (AMD EPYC).", "r²SCAN relaxation of the stack in our DFT code, 10 runs (376 atoms): 745 to 2,177 s each on 16 vCPUs (Intel Xeon)."]}